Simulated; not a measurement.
{"formula": "BiScNbO6", "space_group": "P4_2nm", "property": "plasma frequency and Fermi velocity", "method": {"name": "r²SCAN", "program": "The DFT code and BoltzTraP2 26.3.1", "known_error": "In our tests on 28 metals, its plasma frequencies missed the measured ones by 13% in the median and were mostly too high, most of all in the magnets Fe and FeSn, at 1.7 and 2.6 times the measured."}, "notes": ["BoltzTraP2 interpolated the bands from 228 irreducible k-points. The sums over the Fermi surface are at 300 K, without spin–orbit coupling. The plasma frequency is Drude's, unscreened. All electrons are taken to have one mean free path λ, which isn't calculated. Correlations that make electrons heavier are left out."], "caution": "The crystal's structure or ground state is in some doubt; see the notes after the results.", "structure": {"cell": {"a": 4.864, "c": 9.818}, "sites": [["Bi", "2a", 0, 0, 0], ["Sc", "2a", 0, 0, 0.3297], ["Nb", "2a", 0, 0, 0.6667], ["O", "4c", 0.1814, 0.1814, 0.5021], ["O", "4c", 0.1958, 0.1958, 0.8109], ["O", "4c", 0.2086, 0.2086, 0.1696]], "relaxed_in": "r²SCAN", "starting_structure": "a calculated one from the Alexandria database"}, "values": {"plasma_frequency_eV": 2.0, "rms_fermi_velocity_1e5_m_per_s": 3.34, "resistivity_times_mean_free_path_1e-16_ohm_m2": 41.5, "lowest_plasma_frequency_eV": 1.29, "highest_plasma_frequency_eV": 2.27, "resistivity_times_mean_free_path_along_best_axis_1e-16_ohm_m2": 32.0, "resistivity_times_mean_free_path_along_worst_axis_1e-16_ohm_m2": 101}, "ground_state": {"method": "r²SCAN", "program": "dft", "energy_above_hull_meV_per_atom": 92, "magnetic_order": "none"}, "notes_on_the_results": {"notes": ["The plasma frequency is 2.27 eV in the ab plane and 1.29 along c, with a root mean square of 2.00. On their own k-mesh, these sums have 0.18 states per eV and atom at the Fermi level.", "The resistivity times λ is 32.0 × 10⁻¹⁶ Ω m² in the ab plane and 101 along c, with a harmonic mean of 41.5.", "The remaining notes are on the crystal's structure and ground state.", "By the formula's charges, its Bi has a partly filled s shell, so in the real crystal those ions may split into two valences and open a gap. In our tests BaBiO₃, SrBiO₃ and BiO₂ were metals with one Bi site, but had gaps in lower forms with two."]}, "run_times": {"this_property": ["r²SCAN single point with band energies, 5 runs (18 atoms, 192 k-points): from 10 s (bands at 40 k-points) to 41 s (bands at 320 k-points) on 16 vCPUs (AMD EPYC), summing to 2.3 min.", "BoltzTraP2, band interpolation and Boltzmann transport, 3 runs (18 atoms, 2 bands): from 2 s (40 irreducible k-points) to 2 s (228 irreducible k-points) on 4 vCPUs (Intel Xeon), summing to 6 s.", "Together these used 37 vCPU-minutes."]}}